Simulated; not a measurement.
{"formula": "NaNpN2", "space_group": "C2/m", "property": "magnetic ordering temperature, exchange couplings and magnons", "method": {"name": "r²SCAN fit to collinear orders' energies, with a classical Monte Carlo", "program": "The DFT code and UppASD 6.0.2", "known_error": "Our tests had too few crystals with such spins to give its error."}, "notes": ["These values belong to the calculated collinear order, which may well not be the real one, and another order would have others.", "The couplings are from the energies of collinear orders, with the relaxed crystal held. 25 runs were made, in cells of up to 32 atoms. The k-meshes have 24 to 72 points.", "The Curie–Weiss temperature is much rougher than an ordering temperature, and can have the wrong sign where couplings compete.", "With the same couplings, quantum spins S would have mean-field and Curie–Weiss temperatures (S + 1)/S times as large as these classical ones.", "The remaining notes are on the crystal's structure and ground state.", "A partly filled 5f shell has several states in r²SCAN, and a calculation can end in one that is up to 0.1 eV per atom above the lowest, with another gap and another ranking of the magnetic orders. An order of the 5f electrons can distort a crystal far more here than it really does: in our tests it strained a cubic one by 3.5%.", "The ground state's moments on neptunium are the spins alone, without the orbital moments that spin–orbit coupling brings. The real moments on neptunium, and their order, may be quite different, or they may vanish.", "r²SCAN puts the filled 5f levels of neptunium too high and the empty ones too low, so the real gap may be much wider than r²SCAN's.", "With spin–orbit coupling a gap in r²SCAN is usually too narrow, so it needn't be nearer the real one than the gap without.", "r²SCAN can choose the wrong magnetic order, or give one to a crystal that really has none."], "caution": "Some of these results are doubtful; see the notes after them.", "values": {"neel_temperature_K": null}, "structure": {"cell": {"a": 5.851, "b": 3.674, "c": 5.79, "beta": 103.44}, "sites": [["Na", "2a", 0, 0, 0], ["Np", "2d", 0, 0.5, 0.5], ["N", "4i", 0.2615, 0, 0.693]], "relaxed_in": "r²SCAN", "starting_structure": "a calculated one, made by putting other elements into a structure from the Materials Project or the Crystallography Open Database and relaxing it with the learned potential PET-OMat"}, "ground_state": {"method": "r²SCAN", "program": "dft", "energy_above_hull_meV_per_atom": 0, "magnetic_order": "antiferromagnetic", "kind_of_order_is_decided_in_this_method": false}, "notes_on_the_results": {"notes": ["Because of the f moments of Np, none of the figures below is given as a value.", "They are fitted to E = −Σ J e·e over pairs of unit vectors, so a positive J favours parallel spins. There are 11 couplings, out to 7.3 Å, which take in those of longer bonds. Of the couplings, 3 are too small to tell from none, and taken as none. The fit misses the energies by 0.04 meV per spin, where those energies span 45 meV per spin. The spins are Np 2.0 μB, by the orders' net moments. Spin–orbit coupling is left out, and the functional describes the f moments of Np badly, so what follows may be far from the truth.", "The chief couplings in meV, each with the first atom's number of such neighbours and how their spins lie: Np–Np −0.04 (4 at 3.45 Å, opposed), +21.1 (2 at 3.67 Å, parallel), +0.19 (2 at 5.79 Å, parallel), −0.41 (2 at 5.85 Å, parallel), −0.08 (4 at 6.24 Å, opposed), +0.49 (4 at 6.91 Å, parallel), −0.08 (4 at 7.30 Å, opposed), −9.3 (2 at 7.35 Å, parallel).", "All of one atom's couplings add up to: Np +26.0 meV. In such a sum each counts as positive where it favours this order. In the model, parallel spins lie 0.78 meV per spin above this order, with the structure held.", "Cooled in UppASD, the model ends in a spiral or canted state, 2.8 meV per spin below this order. That gain is 17.9% of the cooled state's energy. In that state the Np–Np pairs at 3.67 Å that are parallel in this order have a mean cosine of +0.57, and the Np–Np pairs at 7.35 Å that are parallel in this order have a mean cosine of −0.35.", "In a classical Monte Carlo (UppASD) the cooled state orders at 22 K, against 121 K in mean field. That state isn't the collinear order that was calculated. Its couplings of over a twentieth of the strongest join the spins only into chains. The Monte Carlo's figure then rests on what little holds the order together, and on the shape of the sample that was simulated, so it isn't given as a value. Whether and where the real crystal orders would also depend on quantum fluctuations and on the anisotropy, which is left out. The Curie–Weiss temperature is +94 K for these classical spins.", "The remaining notes are on the crystal's structure and ground state.", "The crystal's relaxation began in space group R-3m with 4 atoms in the primitive cell, and didn't keep that symmetry.", "The magnetic order is undecided, since the lowest states are too close to rank with confidence.", "The gap depends on the order: in r²SCAN and on the same k-points, another state, with a net moment of 2.0 μB per formula unit, has a gap that is 0.44 eV narrower.", "Against the structure on which the magnetic orders were first compared, the lowest one's relaxation strains the crystal by up to 7.1% and shifts atoms by up to 0.19 Å."]}, "run_times": {"this_property": ["r²SCAN single point, 15 runs (spin-polarised): from 55 s (16 atoms, 45 k-points) to 3.3 min (16 atoms, 40 k-points) on 4 vCPUs (Intel Xeon), summing to 27 min.", "r²SCAN single point, 10 runs (spin-polarised): from 39 s to 3.6 min (both of those: 32 atoms, 24 k-points) on 16 vCPUs, summing to 14 min.", "UppASD, classical Heisenberg Monte Carlo temperature scan with the model's ground state (2 spins and 24 couplings per cell, supercells of some thousands of spins): 24 s on 16 vCPUs (Intel Xeon).", "Together these used 5.7 vCPU-hours."]}}